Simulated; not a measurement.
{"formula": "RbCrF4", "space_group": "C2/c", "property": "relaxed structure and formation energy", "method": {"name": "r²SCAN+U (U = 1 eV on Cr)", "program": "dft", "known_error": "On oxides and halides with a U in our tests, it missed measured formation enthalpies by 0.03 eV per atom and volumes by 1% on average. Its competing phases and elements may have used any of our builds. Put on one zero, their energies agreed within 0.13 meV per atom in nine of ten, but about one magnetic run in fifty ended in another state."}, "notes": ["A learned potential took the relaxation's first steps, and DFT finished it. No distortion of lower symmetry was looked for, except any that an order of spins or orbitals brings, so the crystal may be unstable against one.", "The hull is built from a list of measured and predicted phases of these elements, in the same method. Most of those were relaxed by a learned potential and then loosely by DFT, which in a few left the potential's cell as it was.", "The energies of the metals with a U, and of O₂, F₂ and Cl₂, each have a shift that is fitted to measured formation enthalpies.", "In our tests on fluorides of Cr and Co, the method favoured the metal's higher valence by about 0.2 eV per metal atom, which bears on the energy above the hull.", "A label such as F1 counts that element's sites, in the structure's order.", "The formation energy is relative to bcc Rb, Cr's fitted energy and F₂'s fitted energy.", "In our tests on five chlorides and bromides, the gap in r²SCAN with a U was up to 1.5 eV too narrow. We have tested no fluoride, whose gap may be several eV too narrow.", "r²SCAN+U can choose the wrong magnetic order, or give one to a crystal that really has none."], "values": {"formation_energy_eV_per_atom": -3.107, "energy_above_hull_meV_per_atom": 1, "band_gap_eV": 3.24, "gap_is_direct": true, "least_direct_gap_eV": 3.24, "density_g_per_cm3": 4.0, "volume_Å3_per_atom": 14.78, "magnetic_order": "antiferromagnetic", "kind_of_order_is_decided_in_this_method": true, "net_moment_μB_per_formula_unit": 0.0, "dimensions_of_bonding": 3, "is_polar": false, "nearest_neighbours_Å": {"Cr–F": 1.88, "Rb–F": 2.83}, "neighbours": {"Rb": "10 F at 2.83 to 3.26 Å [4 more F at 3.73 to 3.81 Å]", "Cr": "6 F (2 at 1.88 and 4 at 1.93 Å) [CrF₆ octahedron]", "F1": "1 Cr at 1.88 Å and 4 Rb at 2.83 to 3.08 Å", "F2": "2 Cr at 1.93 Å (148° apart) and 1 Rb at 3.26 Å"}, "shortest_distances_of_other_pairs_Å": {"Rb–Rb": 3.63, "Cr–Cr": 3.71}, "lowest_mixture_of_other_formulas": [{"formula": "Rb2Cr5F17", "space_group": "Cmcm", "share_of_atoms": 0.5, "formation_energy_eV_per_atom": -3.085}, {"formula": "Rb2CrF5", "space_group": "Pnma", "share_of_atoms": 0.5, "formation_energy_eV_per_atom": -3.13, "structure_is_from": "the Materials Project"}], "energy_above_that_mixture_meV_per_atom": 1}, "structure": {"cell": {"a": 13.809, "b": 5.251, "c": 5.249, "beta": 111.23}, "sites": [["Rb", "4e", 0, 0.2388, 0.25], ["Cr", "4c", 0.25, 0.25, 0], ["F", "8f", 0.105, 0.2881, 0.849], ["F", "8f", 0.2331, 0.0659, 0.2995]], "relaxed_in": "r²SCAN+U (U = 1 eV on Cr)", "before_relaxation": {"source": "a calculated one from the Alexandria database", "space_group": "C2/c", "cell": {"a": 14.128, "b": 5.369, "c": 5.363, "beta": 111.25}, "sites": [["Rb", "4e", 0, 0.2444, 0.25], ["Cr", "4c", 0.25, 0.25, 0], ["F", "8f", 0.1052, 0.2823, 0.8512], ["F", "8f", 0.2355, 0.0642, 0.3003]]}}, "notes_on_the_results": {"notes": ["Through its 6 F, Cr shares corners with 4 Cr (Cr–F–Cr 148°). That count leaves out Rb.", "Another structure of this formula, one built by analogy with a form of RbMnF₄, in space group Pbcm, lies 1 meV per atom above the crystal, which counts as a tie, and has nearly the same volume.", "Occupations of the d shells' natural orbitals, out of 1 for each spin, with U = 1 eV on Cr: Cr, majority 0.97 × 3, 0.26, 0.21 and minority 0.21, 0.18, 0.10 × 2, 0.08.", "The band gap is direct, at Γ. The conduction bands are as low at the zone-boundary point k = (1, 0, 0), to within 0.01 eV. Here k is in the reciprocal axes of the conventional cell."]}, "run_times": {"relaxation_and_ground_state": ["The learned potential PET-OMat, first guess at the structure, which DFT may not use (12 atoms): 8 s on 4 vCPUs (AMD EPYC).", "r²SCAN+U single point, 6 runs (12 atoms, spin-polarised): from 18 s (60 k-points) to 21 s (60 k-points, light settings) on 4 vCPUs (Intel Xeon), summing to 1.9 min.", "r²SCAN+U single point, 9 runs (spin-polarised): from 9 s (24 atoms, 32 k-points, light settings) to 21 s (12 atoms, 200 k-points) on 16 vCPUs (Intel Xeon), summing to 2.2 min.", "r²SCAN+U relaxation (12 atoms, 60 k-points, spin-polarised, 7 steps): 17 s on 16 vCPUs (Intel Xeon).", "r²SCAN+U single point (12 atoms, 60 k-points, light settings): 22 s on 4 vCPUs (Intel Xeon).", "r²SCAN+U single point with band energies, 2 runs (12 atoms, 200 k-points, spin-polarised): 24 s (bands at 15 k-points) and 31 s (bands at 148 k-points) on 16 vCPUs (Intel Xeon).", "Together these used 64 vCPU-minutes."]}}